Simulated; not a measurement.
{"formula": "Sr3CaTe4", "space_group": "Cmmm", "property": "refractive index and optical absorption", "method": {"name": "r²SCAN+rVV10 by independent particles, moved to HSE06's gap, without excitons, local fields, phonons or spin–orbit coupling", "program": "dft", "known_error": "In our tests on 54 crystals with direct gaps over 1.2 eV, it missed the refractive index measured below the gap by 3% on average, while Abbe numbers were about a quarter too high, and absorption near the edge was often only half the measured."}, "notes": ["If p, d or f levels of Te form a band edge, spin–orbit coupling mixes them, which can brighten a weak or forbidden transition, though not one that parity forbids.", "The onsets share the error of HSE06's gap. In our tests on 150 semiconductors to which it gave 1 to 4 eV, HSE06 missed the measured gap by 0.3 eV on average, and was up to about 1 eV too narrow in ionic ones.", "The remaining notes are on the crystal's structure and ground state.", "The gap in r²SCAN+rVV10 is typically 20 to 30% too narrow, by our tests.", "With spin–orbit coupling a gap in r²SCAN+rVV10 is usually too narrow, so it needn't be nearer the real one than the gap without."], "caution": "Some of these results are doubtful; see the notes after them.", "values": {"refractive_index_at_long_wavelengths": 2.36, "electronic_permittivity": 5.55, "refractive_index_at_589_nm": 2.53, "birefringence_at_long_wavelengths": 0.001, "birefringence_at_589_nm": 0.001, "abbe_number": null, "onset_of_direct_absorption_at_1_per_μm_eV": 3.2, "onset_above_band_gap_eV": 0.81, "onset_of_direct_absorption_at_10_per_μm_eV": 3.34, "direct_absorption_at_589_nm_per_μm": 0, "efficiency_of_an_ideal_solar_cell_0.5_μm_thick_by_direct_absorption_percent": 2.2}, "structure": {"cell": {"a": 9.32, "b": 13.178, "c": 4.659}, "sites": [["Sr", "2a", 0, 0, 0], ["Sr", "4f", 0.25, 0.25, 0.5], ["Ca", "2b", 0.5, 0, 0], ["Te", "4h", 0.2584, 0, 0.5], ["Te", "4i", 0, 0.2543, 0]], "relaxed_in": "r²SCAN+rVV10", "starting_structure": "a calculated one from the Alexandria database"}, "ground_state": {"method": "r²SCAN+rVV10", "program": "dft", "energy_above_hull_meV_per_atom": 8, "magnetic_order": "none"}, "notes_on_the_results": {"notes": ["Every transition is moved up by 0.37 eV, which makes the least direct gap 2.40 eV, as in HSE06. That is also its band gap, to within 0.02 eV.", "The transition across r²SCAN+rVV10's least direct gap, at Γ, is weak: its Kane energy 2|p|²/m is 0.01 eV, as a mean over polarisations (0.01 along a, 0.00 along b and 0.03 along c). That is summed over the 3 transitions within about 0.03 eV of the lowest. The first transition at that point whose mean Kane energy is 1 eV or more lies 0.85 eV higher.", "Direct absorption that is under 1 per μm, but can still matter in a thick piece, begins at the least direct gap of 2.40 eV.", "The polarisations' onsets lie close together: their spread, from where one reaches 1 per μm to where all do, is 0.04 eV.", "Up to 9 eV, the mean ε₂, smoothed, has a peak of 9.4 at 5.8 eV.", "The mean index rises by 0.1572 from 656 to 486 nm, for an Abbe number of 9.7, which doesn't count, since the crystal absorbs at or near those wavelengths.", "Sunlight (AM1.5G) offers 7.6 mA/cm² above the band gap of 2.39 eV, of which a film 500 nm thick on a mirror, with no reflection at its front, absorbs 1.2. With only the radiative loss of a perfect absorber with that gap, a film's efficiency would be 2.2%.", "Spin–orbit coupling, which is left out, narrows the least direct gap by 0.30 eV, and may move the onsets by as much. The absorption at 589 nm could then be much stronger. A solar cell's efficiency could be far from this one."]}, "run_times": {"this_property": ["HSE06 single point with band energies (8 atoms, 45 k-points, bands at 2 k-points): 16 s on 16 vCPUs (AMD EPYC).", "r²SCAN+rVV10 single point with independent-particle optics, 2 runs (8 atoms, 54 k-points): 26 s (1 k-point for the optics, 37 empty bands) and 3.6 min (69 empty bands) on 4 vCPUs (AMD EPYC).", "Together these used 21 vCPU-minutes."]}}